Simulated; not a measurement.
{"property": "capture of carriers at a defect's level", "host": "α-Al₂O₃", "formula": "Al2O3", "space_group": "R-3c", "defect": "an interstitial Ag", "symbol": "Ag_i", "level": "(0/-1)", "series": ["Capture at the levels of Ag_i in α-Al₂O₃", "Capture at the (0/-1) level of Ag_i in α-Al₂O₃, alone and with a neighbouring defect", "Capture at the (0/-1) level of interstitials in α-Al₂O₃", "Capture at the (0/-1) level of interstitial Ag, in several hosts"], "method": "Every value is calculated by DFT, and not measured, in our plane-wave PAW DFT code. Each is under its method's name: the screened hybrid HSE06; DD-r²SCAN, which is r²SCAN with a share of 1/ε∞ = 0.322 of unscreened exact exchange; the middle-range hybrid HISS; or plain r²SCAN, whose gap is too narrow. The cell has 190 sites, on r²SCAN's lattice, with one mean-value k-point and smooth cutoffs centred on 510 eV (HSE06 and HISS) and 540 eV (DD-r²SCAN and r²SCAN). Each charge's start came from a search of many sites, shapes and spins in r²SCAN and HSE06. HSE06 relaxed those starts. To find two states that a downhill path joins, one charge's structure is then given the other charge and relaxed. Each method relaxed both states at those spins, and followed each along the line through the minima, with closed shells kept unpolarised. Lower electronic states were searched for at both minima's structures, and not at the other points. The points take a looser SCF tolerance than the default, which moved a test's energy by under 0.2 meV. Where the carrier leaves its orbital on the defect, the difference of the two curves is extended as a straight line. Levels have Kumagai and Oba's correction (Phys. Rev. B 89, 195205), and count from that method's own band edges. The ions beyond the cell are added, as a second vibration that a point charge displaces, to the relaxation energies, Huang–Rhys factors, light, barriers and cross-sections. Cross-sections follow Alkauskas, Yan and Van de Walle (Phys. Rev. B 90, 075202), on each method's anharmonic curves. All take HSE06's electron–phonon coupling with the bands within 26 meV of the edge, uncorrected for the cell's charge, and a point charge's Sommerfeld factor at HSE06's harmonic mean mass. That analysis is by our own code. There is no spin–orbit coupling, dispersion term, vibrational entropy or narrowing of the gap by vibrations.", "lab_check": {"result": "This kind missed most of the marks that were set before it was compared with measurements. Only its levels passed. The figures are HSE06's, mostly for Si, Ge and GaN, and no gate oxide or silicon nitride was checked.", "levels": "Passed in HSE06 and DD-r²SCAN, and missed in the other two. 55 of 57 were found, and missed by 0.13 eV on average (10% of the gap), and by up to 0.67. DD-r²SCAN's missed by 0.13, HISS's by 0.18 and r²SCAN's by 0.28. Differences within a host missed by 0.14 eV, which is 90% of their mean size, though those over 0.2 eV had the right sign in 93% of pairs. The only three in oxides (Ga₂O₃ and ZnO) were all about 0.4 eV too shallow (34 to 71% of their depth). HSE06's gaps of GaN and AlN are 8% too narrow, and the other hybrids' 5 to 16% too wide. Oxides' gaps may be further off.", "relaxation_energies": "Missed. 20 were too large by 0.17 eV on average (53% of the measured mean), as an offset and not a factor, and the other hybrids' were larger still. In GaN about 0.07 eV of that comes from how the measured ones are defined. Changes within a host were good to 28%, and those over 0.1 eV had the right sign in 96% of pairs. Ten phonon energies were 37% too low, largely as they leave out the ions beyond the cell.", "light": "Missed. All 16 energies were too low, by 0.45 eV on average (17%; DD-r²SCAN's missed by 12% and HISS's by 11%) and by up to 1.3 in ZnO, though changes over 0.2 eV within a host all had the right sign. Ten widths in GaN were within 11% on average, but their order was unreliable.", "cross_sections": "Missed badly. 30 of 44 got a value. The 16 that release under three times their relaxation energy were off by a median factor of 10, and by up to 10⁵. The other 14 were off by a median factor of about 6,000, and by up to 10¹⁰ or more, nearly all too low, as were all 7 at attractive centres.", "barriers": "Missed. The cross-sections' own had a value for only 11, which missed by 0.02 eV on average, or as much as their size. Of the 16 classical barriers on the curves, 8 were under 0.1 eV, and the rest were 0.12 to 2.3 eV. So a high barrier or a small cross-section here doesn't show that the real capture is slow."}, "known_error": "A random sample, of 69 levels of 25 defects, was repeated in HSE06 in a cell about twice as large, at one k-point. In gaps over 2 eV the levels moved by 0.3% of the gap on average, the relaxation energies by 1.5% of their mean and the barriers by 5% of theirs. In narrower gaps those were 1.3%, 7% and 27%, the last mostly in a few cases. Cross-sections typically moved under twofold, but at worst by over 10⁵ (in Ge). By the later, fuller set of those repeats, about one in nine distances between the minima, and one in seven Huang–Rhys factors, moved by 10% or more. Searching 26 crossings in all coordinates changed their barriers by about 20% of their mean, and lowered 5 by over 0.1 eV. In a small cell, VASP's HSE06 repeated 172 sums of the two relaxation energies to 0.3% of their mean in the wider gaps, and to 0.5% in the narrower. In one more it ended in another electronic state, and was 55% higher. A barrier that rests on an extended curve is rough. Searching 47 defects again, with three times the random moves, found a state that was over 0.1 eV lower at 5 of their 154 stable charges (3%), all in oxides.", "definitions": "Q is the mass-weighted distance along the straight line from the higher charge's minimum (x = 0) to the lower's (x = 1). A charge's relaxation energy is its energy at the other's structure above its own minimum. Its phonon energy is from the cell's curvature along Q about that minimum, and its Huang–Rhys factor counts the phonons in its relaxation. A barrier on the curves is the least classical energy at which the two states meet, with the carrier at its band's edge. Tunnelling or a crossing off the line can make a real activation energy far lower, and a repulsive centre's field adds to it. Marcus's is (released − λ)²/4λ, for the mean relaxation energy λ, where the two are within twofold. A capture is inverted if it releases more than the final charge's relaxation energy. Light's energies are vertical ones, between the level and that band's edge. They're given where they lie in the gap and both charges keep the carrier on the defect, and don't show that it glows. A width is at half height, for a Gaussian. It takes one vibration along the line for all those in the cell, and so is narrower than they would give wherever soft and stiff ones both take part. A cross-section is for direct capture by many phonons alone, into one final structure, and is the coefficient over √(3kT/m), with the density-of-states mass. It leaves out capture through excited or hydrogen-like states, other vibrations, Auger capture and light, so a real one can be far larger. The carrier is taken to be in its band, though many oxides trap holes by themselves. A host's atom between the sites, with an empty site beside it, has sometimes just swung aside by about 1 Å, with its bonds whole. A small v is a vacancy.", "notes_with_values_in_HSE06_unless_they_name_another_method": ["Some of these results are doubtful; see the notes after them."], "band_gap_eV": {"HSE06": 8.11, "DD-r²SCAN": 10.15, "HISS": 9.45, "r²SCAN": 7.15}, "level_above_valence_band_eV": {"HSE06": 6.24, "DD-r²SCAN": 7.43, "HISS": 6.99, "r²SCAN": 5.51}, "distance_between_the_minima_u½Å": {"HSE06": 4.4, "DD-r²SCAN": 4.38, "HISS": 4.24, "r²SCAN": 4.41}, "longest_move_of_an_atom_Å": {"HSE06": 0.61, "DD-r²SCAN": 0.6, "HISS": 0.59, "r²SCAN": 0.6}, "part_of_each_relaxation_energy_from_ions_beyond_the_cell_eV": 0.39, "states": [{"charge": 0, "net_spin_μB": 1, "structure_in_HSE06": "One Ag lies between the sites, with 6 O at 2.14 to 2.49 Å and 4 Al at 2.29 to 2.47 Å. Of the host's other atoms, these have drawn apart: O–Al from 1.97 to 2.57 Å and O–Al from 1.97 to 2.68 Å.", "relaxation_energy_eV": {"HSE06": 1.87, "DD-r²SCAN": 2.01, "HISS": 2.01, "r²SCAN": 1.8}, "phonon_energy_meV": {"HSE06": 27, "DD-r²SCAN": 29, "HISS": 29, "r²SCAN": 26}, "Huang_Rhys_factor": {"HSE06": 59.0, "DD-r²SCAN": 60.0, "HISS": 59.0, "r²SCAN": 57.0}}, {"charge": -1, "net_spin_μB": 0, "structure_in_HSE06": "One O lies between the sites, with 4 Al at 1.83 to 1.95 Å, 2 O at 2.15 to 2.24 Å and 1 Ag at 2.49 Å. One Ag lies between the sites, with 6 O at 2.20 to 2.57 Å and 5 Al at 2.23 to 2.82 Å. A 4-fold site of O is empty, 1.29 Å from the O and 1.42 Å from the Ag. Those two atoms are 2.49 Å apart. Of the host's other atoms, these have drawn apart: O–Al from 1.97 to 2.68 Å.", "relaxation_energy_eV": {"HSE06": 1.72, "DD-r²SCAN": 1.94, "HISS": 2.0, "r²SCAN": 1.58}, "phonon_energy_meV": {"HSE06": 43, "DD-r²SCAN": 44, "HISS": 45, "r²SCAN": 42}, "Huang_Rhys_factor": {"HSE06": 35.0, "DD-r²SCAN": 39.0, "HISS": 39.0, "r²SCAN": 32.0}}], "electron_capture": {"reaction": "Ag_i(0) + e⁻ → Ag_i(-1)", "centre": "neutral", "energy_released_eV": {"HSE06": 1.87, "DD-r²SCAN": 2.72, "HISS": 2.45, "r²SCAN": 1.64}, "barrier_on_the_curves_eV": {"HSE06": 0.01, "HISS": 0.05, "r²SCAN": 0.0}, "Marcus's_barrier_eV": {"HSE06": 0.0, "DD-r²SCAN": 0.07, "HISS": 0.02, "r²SCAN": 0.0}, "emitted_light_eV": {"HSE06": 0.15, "DD-r²SCAN": 0.77, "HISS": 0.45, "r²SCAN": 0.06}, "its_width_at_0_K_eV": {"DD-r²SCAN": 0.57}, "absorbed_light_that_frees_the_carrier_eV": {"HSE06": 3.74, "DD-r²SCAN": 4.73, "HISS": 4.47, "r²SCAN": 3.44}, "doubts_on_the_cross_section": "A value over 1.1e-13 cm² passes what s-wave scattering allows at 300 K, so it only shows that the capture is very fast.", "direct_multiphonon_cross_section_at_300_K_cm²": {"HSE06": 2.9e-13, "DD-r²SCAN": 9.6e-15, "HISS": 9.1e-14, "r²SCAN": 3.5e-13}, "its_range_among_the_hybrids_in_decades": 1.5, "in_HSE06": {"coupling_eV_per_u½Å": 0.12, "coupling_taken_at": "Ag_i(-1)", "Sommerfeld_factor_at_300_K": 1.0, "coefficient_at_300_K_cm³_per_s": 5.5e-06, "cross_section_cm²": {"150 K": 4.1e-13, "450 K": 2.4e-13}, "its_activation_energy_near_300_K_eV": -0.01}}, "hole_capture": {"reaction": "Ag_i(-1) + h⁺ → Ag_i(0)", "centre": "attractive", "energy_released_eV": {"HSE06": 6.24, "DD-r²SCAN": 7.43, "HISS": 6.99, "r²SCAN": 5.51}, "barrier_on_the_curves_eV": {"HSE06": "over 2.5", "DD-r²SCAN": "over 2.5", "HISS": "over 2.5", "r²SCAN": "over 2.5"}, "Marcus's_barrier_eV": {"HSE06": "over 2.5", "DD-r²SCAN": "over 2.5", "HISS": "over 2.5", "r²SCAN": 2.15}, "emitted_light_eV": {"HSE06": 4.37, "DD-r²SCAN": 5.42, "HISS": 4.98, "r²SCAN": 3.71}, "its_width_at_0_K_eV": {"HSE06": 0.63, "DD-r²SCAN": 0.65, "HISS": 0.65, "r²SCAN": 0.62}, "absorbed_light_that_frees_the_carrier_eV": {"HSE06": 7.96, "DD-r²SCAN": 9.38, "HISS": 9.0, "r²SCAN": 7.09}, "doubts_on_the_cross_section": "In HSE06 the capture releases over three times its relaxation energy, where one vibration gives far too little, and other routes usually take over. An attractive centre often captures much faster through its hydrogen-like states.", "direct_multiphonon_cross_section_at_300_K_cm²": {"HSE06": "under 1e-24", "DD-r²SCAN": "under 1e-24", "HISS": "under 1e-24", "r²SCAN": "under 1e-24"}, "in_HSE06": {"coupling_eV_per_u½Å": 0.0094, "coupling_taken_at": "Ag_i(0)", "Sommerfeld_factor_at_300_K": 15.0}}, "agreement_between_methods": {"the_level_lies": {"in the gap's upper half": "HSE06, DD-r²SCAN, HISS and r²SCAN"}, "the_lower_barrier_on_the_curves_is": {"the electron's": "HSE06, DD-r²SCAN, HISS and r²SCAN"}, "the_electron's_capture_is": {"inverted": "HSE06, DD-r²SCAN, HISS and r²SCAN"}, "the_hole's_capture_is": {"inverted": "HSE06, DD-r²SCAN, HISS and r²SCAN"}, "range_of_λ_among_the_hybrids_as_percent_of_its_mean": 11}, "atoms_in_HSE06": {"orbital_that_takes_the_carrier": "By Löwdin's projections at x = 0.5 and one k-point, which can make like atoms differ, it has 17% on Ag1 (mostly s), 15% on Al4 (mostly p), 13% on O1 (mostly p), 12% on Al3 (mostly p), 6% on O3 (mostly p) and 6% on O2 (mostly p), and 2% on the half of the atoms that is furthest from the defect.", "bonds_and_near_distances_that_change_most_Å_from_0_to_-1": ["Al5–O1 2.753 → 1.907", "O1–Ag1 2.145 → 2.487", "Al3–O6 2.095 → 2.392", "Al2–O5 2.071 → 2.313", "Al5–O8 1.989 → 2.223", "Al1–O2 2.243 → 2.010"], "columns": "atom | place at x = 0, in Å from the defect's middle | move to x = 1, in Å | moments at x = 0 and 1, in μB | Bader charges likewise", "nearest_atoms": ["Ag1 | 0.00 0.00 0.00 | -0.06 -0.02 -0.18 | 0.20 0.00 | -0.12 -0.72", "O1 | -0.52 -1.22 -1.69 | 0.23 -0.26 -0.50 | 0.14 0.00 | -1.62 -1.73", "O2 | -1.67 0.62 1.23 | 0.13 0.00 0.08 | 0.08 0.00 | -1.66 -1.68", "O3 | 1.28 -1.02 1.45 | -0.08 0.07 -0.02 | 0.09 0.00 | -1.63 -1.65", "Al1 | 0.34 0.51 2.21 | -0.08 0.00 -0.04 | 0.03 0.00 | 2.56 2.57", "Al2 | 0.28 0.44 -2.25 | 0.09 -0.09 -0.09 | 0.01 0.00 | 2.57 2.54", "O4 | 1.96 0.39 -1.19 | 0.04 -0.01 0.01 | 0.01 0.00 | -1.68 -1.68", "O5 | -0.52 1.99 -1.14 | -0.01 0.07 0.06 | 0.01 0.00 | -1.69 -1.67", "Al3 | 0.20 -2.40 -0.43 | -0.02 0.08 -0.21 | 0.08 0.00 | 2.53 2.47", "Al4 | -2.26 -0.95 0.34 | 0.09 -0.04 0.02 | 0.09 0.00 | 2.53 2.50", "O6 | -1.24 -2.33 1.10 | -0.06 -0.01 0.14 | 0.06 0.00 | -1.75 -1.74", "O7 | 1.08 -0.76 -3.44 | 0.20 0.09 -0.12 | 0.00 0.00 | -1.73 -1.73", "Al5 | 0.22 -2.29 -4.11 | -0.07 0.08 0.22 | 0.00 0.00 | 2.59 2.59", "O8 | 1.69 -2.31 -5.45 | 0.02 0.00 -0.02 | 0.00 0.00 | -1.72 -1.72"]}, "curves_in_HSE06": {"columns": "x | Q in u½Å | the cell's energy in eV above its own minimum, of Ag_i(0) | of Ag_i(-1). Brackets mark a point that the curve leaves out, as one charge's electrons are changing their state there or before it, and a dash one that wasn't obtained.", "points": ["-1.04 | -4.60 | 2.638 | (4.683)", "-0.81 | -3.58 | 1.445 | (3.434)", "-0.57 | -2.52 | 0.641 | (2.529)", "-0.30 | -1.33 | 0.161 | 1.857", "0.00 | 0.00 | 0.000 | 1.324", "0.17 | 0.73 | 0.044 | 1.061", "0.33 | 1.47 | 0.169 | 0.799", "0.50 | 2.20 | 0.368 | 0.536", "0.67 | 2.94 | 0.640 | 0.288", "0.83 | 3.67 | 0.995 | 0.088", "1.00 | 4.40 | 1.476 | 0.000", "1.22 | 5.38 | 2.492 | 0.269", "1.32 | 5.81 | 3.176 | 0.642", "1.44 | 6.33 | 4.367 | 1.466", "1.54 | 6.78 | 5.884 | 2.681"]}, "host_crystal": {"primitive_cell_Å": ["-4.7596 0.0000 0.0000", "2.3798 -4.1219 0.0000", "-2.3798 1.3740 4.3321"], "supercell_matrix": [[-2, -3, -1], [0, 2, -1], [3, 0, -1]], "nearest_image_Å": 12.7, "means_over_directions_in_r²SCAN": {"optical_permittivity": 3.1, "static_permittivity": 10.1, "mean_longitudinal_optical_phonon_meV": 108}, "masses_of_one_band_and_valley_in_HSE06": {"electron": {"density_of_states": 0.38, "harmonic_mean": 0.38}, "hole": {"density_of_states": 2.1, "harmonic_mean": 0.9}}}, "notes_on_the_results": {"notes_with_values_in_HSE06_unless_they_name_another_method": ["This Ag_i(0) lies 0.06 eV above the lowest that was found at that charge. The level between the two charges' lowest states is at 6.30 eV from the valence band's edge.", "Ag_i(0) is never the lowest charge (a negative U), by at least 0.30 eV: +1 and -1 are equal at 6.60 eV from the valence band's edge.", "In HSE06 and r²SCAN an atom moves by over 0.6 Å, so one straight vibration describes the change only roughly."]}, "run_times": ["HSE06 relaxation and search for lower electronic states in our DFT code, 3 runs (191 atoms): 21 to 25 s each on one H100.", "HSE06 in our DFT code: both charges' relaxations, the points of both curves, and the searches for lower electronic states (191 atoms): 160 s on one H100.", "HSE06 relaxation of the perfect supercell, and band edges in the primitive cell, in our DFT code (190 atoms): 22 s on one H200.", "HSE06 electron–phonon couplings with the band edges in our DFT code (191 atoms): 118 s on one H100.", "DD-r²SCAN in our DFT code: both charges' relaxations, the points of both curves, and the searches for lower electronic states (191 atoms): 207 s on one H100.", "DD-r²SCAN relaxation of the perfect supercell, and band edges in the primitive cell, in our DFT code (190 atoms): 14 s on one H200.", "HISS in our DFT code: both charges' relaxations, the points of both curves, and the searches for lower electronic states (191 atoms): 239 s on one H100.", "HISS relaxation of the perfect supercell, and band edges in the primitive cell, in our DFT code (190 atoms): 28 s on one H200.", "r²SCAN in our DFT code: both charges' relaxations, the points of both curves, and the searches for lower electronic states (191 atoms): 776 s on 32 vCPUs (AMD EPYC 9755).", "r²SCAN relaxation of the perfect supercell, and band edges in the primitive cell, in our DFT code (190 atoms): 12 s on 32 vCPUs (AMD EPYC)."]}